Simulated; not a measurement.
{"formula": "Ca3SnS4", "space_group": "P4/mmm", "property": "effective masses", "method": {"name": "r²SCAN without spin–orbit coupling or phonons, as the bare bands' conductivity masses, averaged over each edge's carriers at 300 K", "program": "The DFT code and BoltzTraP2 26.3.1", "known_error": "In our tests against HSE06 with spin–orbit coupling, r²SCAN's mean masses were 8% off for the electrons of 12 semiconductors and 13% off for the holes of nine, which were mostly too light."}, "notes": ["A carrier's mass is the harmonic mean over directions.", "The distance to the next band is the least at one k-point, among the states within 0.1 eV of the edge.", "Spin–orbit coupling on its heavy atoms can change the masses markedly."], "structure": {"cell": {"a": 4.05, "c": 11.494}, "sites": [["Ca", "1a", 0, 0, 0], ["Ca", "2h", 0.5, 0.5, 0.2491], ["Sn", "1b", 0, 0, 0.5], ["S", "1c", 0.5, 0.5, 0], ["S", "1d", 0.5, 0.5, 0.5], ["S", "2g", 0, 0, 0.2468]], "relaxed_in": "r²SCAN", "starting_structure": "a calculated one from the Alexandria database"}, "values": {"electron_mass_mₑ": 0.16, "electron_masses_by_direction_mₑ": {"in the ab plane": 0.11, "along c": 10}, "electron_density_of_states_mass_mₑ": 0.58, "effective_density_of_conduction_states_at_300_K_per_cm3": 1.1e+19, "conduction_bottom_at": "X", "distance_to_the_next_conduction_band_eV": 0.88, "hole_mass_mₑ": 0.12, "hole_masses_by_direction_mₑ": {"in the ab plane": 0.079, "along c": 36}, "hole_density_of_states_mass_mₑ": 0.54, "effective_density_of_valence_states_at_300_K_per_cm3": 9.9e+18, "valence_top_at": "R", "distance_to_the_next_valence_band_eV": 2.79}, "ground_state": {"method": "r²SCAN", "program": "dft", "energy_above_hull_meV_per_atom": 34, "magnetic_order": "none"}, "notes_on_the_results": {"notes": ["The remaining notes are on the crystal's structure and ground state.", "At its size, the gap in r²SCAN is typically 20 to 40% too narrow, by our tests, and can be under half the real one."]}, "run_times": {"this_property": ["r²SCAN single point with band energies (8 atoms, 50 k-points, bands at 40 k-points): 8 s on 4 vCPUs (AMD EPYC).", "r²SCAN single point with band energies, 5 runs (8 atoms, 50 k-points): from 11 s (bands at 161 k-points) to 15 s (bands at 320 k-points) on 16 vCPUs (AMD EPYC), summing to 64 s.", "BoltzTraP2, band interpolation and Boltzmann transport (8 atoms, 3 bands, 595 irreducible k-points): 12 s on 4 vCPUs (AMD EPYC).", "Together these used 18 vCPU-minutes."]}}